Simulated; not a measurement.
{"formula": "Ti4GeSiC2", "space_group": "P-6m2", "property": "orbital make-up of the electronic states", "method": {"name": "r²SCAN, with Löwdin's projections of the states", "program": "our DFT code", "known_error": "In our tests on 61 crystals, our DFT code and VASP agreed within 0.05 eV on a centre and 1 point on a share nine times in ten, but another choice of orbitals often changes a share by 10 to 60% of itself, and typically moves a centre by 0.1 eV, or by 0.3 for an early metal's d and 0.7 for a metal's p."}, "notes": ["Our DFT code projects the states on free atoms' orbitals, made orthogonal by Löwdin's method, and our own script averages over energy, so counts and shares are approximate.", "A shell's centre is the mean energy of the middle 80% of its filled states, over all its element's atoms, and its marks are the means around their 10% and 90% points. Its count includes its share of the bonds, so a formally empty shell has one too.", "Energies are from the Fermi level, and states are counted down to −17 eV. A shell may have gaps between its marks, so its centre is a mean and needn't be a level. Weight in a distant band can pull a mark far out, and the centre too.", "Densities of states are of both spins, and are converged to about 5%, except beside narrow peaks and in dips. Those at the Fermi level are averaged over about 0.1 eV, so beside a steep edge they take in its tail.", "The rest of the states lies in shells that aren't named, such as most elements' outer s, or in no orbital, as between the atoms. Most metals' empty p shells aren't projected on, so their neighbours' counts and shares take in part of that weight."], "values": {"filled_shells": {"Ti 3d": {"electrons_per_atom": 2.9, "centre_eV": -2.67, "lower_mark_eV": null, "upper_mark_eV": -0.5}, "Ge 4s": {"electrons_per_atom": 1.5, "centre_eV": -8.77, "lower_mark_eV": -11.1, "upper_mark_eV": -4.6}, "Ge 4p": {"electrons_per_atom": 2.9, "centre_eV": -3.28, "lower_mark_eV": null, "upper_mark_eV": -1.5}, "Si 3p": {"electrons_per_atom": 2.9, "centre_eV": -3.22, "lower_mark_eV": null, "upper_mark_eV": -1.5}, "C 2p": {"electrons_per_atom": 3.3, "centre_eV": -3.62, "lower_mark_eV": -5.1, "upper_mark_eV": -2.5}}, "states_at_the_fermi_level_per_eV_per_atom": 0.37, "mean_states_per_eV_per_atom_in_ranges_from_the_fermi_level": {"−1.5 to 0 eV": 0.34, "−0.3 to 0 eV": 0.37, "0 to 0.3 eV": 0.39, "0 to 1.5 eV": 0.56}, "shares_at_the_fermi_level_percent": {"Ti 3d": 81, "Ge 4p": 6, "Si 3p": 6, "C 2p": 2, "the rest": 5}, "states_at_the_fermi_level_per_eV_per_atom_of_its_element": {"Ti 3d": 0.61, "Ge 4s": 0.01, "Ge 4p": 0.18, "Si 3p": 0.17, "C 2p": 0.036}}, "structure": {"cell": {"a": 3.065, "c": 12.859}, "sites": [["Ti", "2g", 0, 0, 0.3432], ["Ti", "2h", "1/3", "2/3", 0.162], ["Ge", "1a", 0, 0, 0], ["Si", "1d", "1/3", "2/3", 0.5], ["C", "2i", "2/3", "1/3", 0.2515]], "relaxed_in": "r²SCAN", "starting_structure": "a calculated one from the Open Quantum Materials Database"}, "ground_state": {"method": "r²SCAN", "program": "our DFT code", "energy_above_hull_meV_per_atom": 38, "magnetic_order": "none"}, "notes_on_the_results": {"notes": ["Part of Ti 3d lies far down, among the s bands, which pull its lower mark down to −7.0 eV, so that isn't given as a value.", "Part of Ge 4p lies far down, among the s bands, which pull its lower mark down to −7.5 eV, so that isn't given as a value.", "Part of Si 3p lies far down, among the s bands, which pull its lower mark down to −7.2 eV, so that isn't given as a value.", "Within 1.5 eV of the Fermi level the density of states, per eV and atom and averaged over about 0.1 eV, is highest (0.88) at +1.45 eV. Within 1.5 eV of the Fermi level it is lowest (0.26) at −0.80 eV."]}, "run_times": {"this_property": ["Our DFT code, r²SCAN single point with density of states (8 atoms, 507 k-points, 3,125-point k-mesh for the density of states): 45 s on 4 vCPUs (AMD EPYC)."]}}